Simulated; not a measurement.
{"material": "amorphous Ta₇₄Al₂₆ oxide", "family": "amorphous high-κ oxides", "design": {"base": "Ta", "second": "Al", "second_percent": 26, "third": null, "third_percent": 0, "fourth": null, "fourth_percent": 0, "nitrogen": 0}, "nominal_atomic_percent": {"Al": 8.02, "O": 69.14, "Ta": 22.84}, "method": "One cell of this glass, which learned potentials quenched from the melt and DFT then relaxed. One cell's values scatter about the glass's. Springs kept the hot anions from pairing. So fast a quench leaves more disorder than a real glass has, and the composition may really crystallise or unmix. VASP then calculated the cells in r²SCAN+rVV10 at one k-point, without spin. A cell counts as relaxed if no force is over 0.15 eV/Å. A learned potential proposes how the ions follow a strain or a field, and directions in which it slides are pinned. That can leave one cell's modulus a fifth too high. The moduli are Voigt's averages, an upper bound. Neighbours are counted within 1.32 times the cation's usual distance to its three nearest anions, and their means are over the cations. The mean bond length averages each kind of bond's median. The formation energy is from the elements' crystals and molecules, whose runs had their own cutoff and k-meshes, with no correction. The electrons' responses are plain r²SCAN's. The spectrum is of independent electrons on a finer mesh, with the empty bands raised by HSE06's shift. Tauc's line is fitted where α is 30,000 to 200,000 per cm, and no gap is given where it ends well below the cells' lowest transitions. The index is at 633 nm, from ε∞ in a finite field, with that spectrum's dispersion.", "check_against_measurements": {"summary": "Against measurements on dense films and bulk glasses of oxides and oxynitrides, this method's mean error, and its root-mean-square error in a change, were: density 1% low and 5% (45 cases); Young's modulus 18% low and 21% (29 cases); index 1% high and 3% (34 cases); dielectric constant κ 3% low and 37% (76 cases); Tauc gap 13% low and 23% (31 cases, and 1 with no value). Over amorphous materials of all sorts, they were 1% high and 2% for 50 bond lengths, and 1% high and 13% for 53 coordination numbers. No formation energy or thermal conductivity was compared.", "properties": {"density": {"bar": "met", "least_change_taken_as_resolved": "12%"}, "Young's modulus": {"bar": "missed, with an error in a change of 21% (23% among films), against a bar of 11% and 64% for predicting no change", "least_change_taken_as_resolved": "26%"}, "refractive index": {"bar": "missed, with an error in a change of 4.1% among films, against a bar of 3.5% and 19% for predicting no change", "least_change_taken_as_resolved": "7%"}, "dielectric constant κ": {"bar": "missed, with an error in a change of 37% (45% among films), against a bar of 15% and 90% for predicting no change", "least_change_taken_as_resolved": "57%"}, "Tauc gap": {"bar": "missed, with an error in a change of 23%, against a bar of 9% and 39% for predicting no change", "least_change_taken_as_resolved": "26%"}, "mean bond length": {"bar": "missed, with an error in a change of 2.7% among films, against a bar of 2% and 22% for predicting no change", "least_change_taken_as_resolved": "4%"}, "mean coordination number": {"bar": "missed, with an error in a change of 13% (15% among films), against a bar of 10% and 69% for predicting no change", "least_change_taken_as_resolved": "17%"}}}, "atoms_in_the_cell": {"Al": 8, "O": 67, "Ta": 22}, "density_g_per_cm3": 6.487, "youngs_modulus_gpa": 74.281, "mean_coordination": 5.267, "mean_bond_length_angstrom": 1.912, "formation_energy_ev_per_atom": -3.043, "static_dielectric_constant": 12.96, "refractive_index": 1.945, "tauc_gap_ev": 5.057, "bulk_modulus_gpa": 48.892, "shear_modulus_gpa": 29.789, "electronic_dielectric_constant": 3.652, "hse06_gap_between_levels_at_gamma_ev": 4.745, "failures": [], "structure_from_the_learned_potential": {"cubic_cell_side_angstrom": 11.094, "positions_angstrom": {"Al": [[9.252, 10.17, 0.328], [8.419, 5.326, 8.28], [6.432, 3.953, 6.156], [2.484, 5.642, 10.559], [6.832, 6.69, 6.147], [2.646, 0.269, 0.797], [10.295, 10.916, 3.346], [4.2, 1.453, 2.686]], "O": [[7.621, 2.607, 0.953], [10.641, 9.621, 10.39], [3.014, 0.049, 2.509], [9.774, 0.874, 0.059], [10.051, 5.284, 7.591], [5.807, 8.179, 6.02], [5.455, 3.854, 10.884], [3.984, 2.07, 9.333], [10.425, 9.418, 4.327], [1.56, 1.51, 0.174], [5.863, 0.968, 2.971], [4.042, 3.598, 7.061], [10.518, 2.684, 8.663], [8.231, 10.122, 6.029], [10.601, 3.74, 0.01], [6.817, 7.485, 2.049], [2.816, 10.321, 4.982], [3.302, 1.996, 4.165], [3.476, 4.982, 9.254], [8.529, 7.319, 5.81], [6.472, 6.254, 10.893], [4.322, 3.221, 2.144], [6.817, 9.215, 8.524], [2.822, 7.703, 4.459], [6.501, 6.109, 4.345], [9.115, 7.457, 3.111], [8.735, 5.325, 1.148], [2.778, 9.918, 10.989], [0.612, 0.712, 3.833], [0.856, 1.982, 6.219], [1.737, 8.575, 8.837], [1.448, 9.008, 2.455], [4.128, 1.27, 0.77], [5.787, 3.555, 4.598], [9.1, 1.746, 6.104], [3.321, 7.125, 10.975], [0.854, 5.908, 10.063], [8.665, 0.525, 8.336], [2.376, 6.067, 6.659], [10.879, 10.511, 6.825], [5.422, 8.505, 10.565], [4.394, 6.057, 2.09], [7.903, 4.16, 9.556], [9.011, 5.02, 4.13], [5.529, 5.47, 6.628], [2.52, 4.164, 0.398], [9.047, 6.397, 9.749], [7.27, 6.722, 8.087], [10.13, 9.883, 1.883], [0.477, 0.516, 8.936], [6.457, 2.396, 7.047], [9.978, 8.509, 7.928], [4.459, 8.845, 2.284], [4.33, 7.479, 8.204], [4.023, 10.008, 8.518], [7.92, 4.846, 6.504], [8.877, 0.851, 3.289], [0.734, 6.613, 3.257], [6.586, 4.703, 2.181], [10.696, 7.191, 0.901], [7.647, 10.765, 0.997], [11.007, 7.252, 5.703], [8.326, 8.743, 10.761], [3.105, 1.007, 6.773], [3.208, 4.983, 4.206], [5.724, 0.097, 6.861], [0.418, 4.759, 5.232]], "Ta": [[3.896, 5.687, 7.596], [2.054, 0.983, 5.009], [9.922, 5.618, 5.783], [7.488, 1.091, 2.086], [7.854, 6.002, 3.015], [10.317, 5.69, 10.902], [5.217, 7.473, 1.2], [9.721, 8.83, 6.042], [5.42, 9.349, 7.385], [3.422, 8.696, 9.782], [7.714, 0.692, 6.843], [7.206, 7.72, 9.799], [4.899, 4.581, 3.302], [10.612, 1.371, 7.315], [7.282, 4.344, 0.204], [0.192, 9.641, 8.724], [4.476, 1.898, 7.537], [10.999, 1.991, 10.438], [10.779, 8.055, 2.545], [3.875, 2.985, 11.054], [1.784, 6.061, 4.766], [2.981, 9.248, 3.403]]}}, "structure_relaxed_by_dft": {"cubic_cell_side_angstrom": 11.048, "positions_angstrom": {"Al": [[9.211, 10.131, 0.314], [8.268, 5.265, 8.183], [6.11, 3.883, 6.301], [2.46, 5.667, 10.527], [6.762, 6.608, 6.019], [2.639, 0.293, 0.911], [10.277, 10.863, 3.324], [4.236, 1.5, 2.742]], "O": [[7.622, 2.599, 0.924], [10.578, 9.571, 10.317], [3.017, 0.08, 2.633], [9.778, 0.875, 0.075], [9.9, 5.159, 7.499], [5.832, 8.177, 5.899], [5.388, 3.798, 10.811], [3.908, 2.003, 9.397], [10.421, 9.357, 4.286], [1.621, 1.58, 0.237], [5.884, 0.979, 3.029], [4.445, 3.571, 7.219], [10.528, 2.684, 8.63], [8.223, 10.039, 5.945], [10.549, 3.743, 11.046], [6.817, 7.482, 2.01], [2.875, 10.28, 5.087], [3.308, 2.064, 4.183], [3.463, 4.993, 9.246], [8.476, 7.231, 5.747], [6.394, 6.236, 10.83], [4.314, 3.246, 2.146], [6.804, 9.161, 8.428], [2.777, 7.677, 4.538], [6.401, 6.062, 4.203], [9.139, 7.383, 3.105], [8.67, 5.341, 1.093], [2.721, 9.924, 11.014], [0.641, 0.695, 3.797], [0.885, 1.984, 6.177], [1.776, 8.568, 8.777], [1.488, 8.984, 2.491], [4.144, 1.242, 0.861], [5.7, 3.51, 4.638], [9.106, 1.706, 6.056], [3.297, 7.157, 10.926], [0.835, 5.912, 9.968], [8.731, 0.461, 8.284], [2.288, 5.954, 6.676], [10.9, 10.453, 6.779], [5.386, 8.511, 10.493], [4.365, 6.052, 2.061], [7.81, 4.112, 9.469], [8.897, 4.929, 4.074], [5.317, 5.594, 6.407], [2.47, 4.225, 0.461], [8.948, 6.38, 9.631], [7.118, 6.666, 8.021], [10.115, 9.841, 1.853], [0.51, 0.514, 8.92], [6.53, 2.28, 7.103], [9.939, 8.451, 7.858], [4.455, 8.827, 2.31], [4.27, 7.555, 8.107], [4.068, 10.106, 8.546], [7.659, 4.821, 6.464], [8.876, 0.856, 3.274], [0.794, 6.558, 3.173], [6.546, 4.655, 2.124], [10.642, 7.165, 0.846], [7.613, 10.732, 0.983], [10.953, 7.151, 5.626], [8.276, 8.717, 10.71], [3.143, 1.148, 6.755], [3.194, 4.977, 4.191], [5.718, 0.054, 6.84], [0.372, 4.683, 5.145]], "Ta": [[3.848, 5.708, 7.58], [2.082, 0.986, 4.975], [9.816, 5.53, 5.694], [7.478, 1.102, 2.085], [7.838, 5.978, 2.903], [10.243, 5.672, 10.787], [5.185, 7.457, 1.184], [9.678, 8.75, 5.977], [5.363, 9.237, 7.322], [3.425, 8.776, 9.774], [7.727, 0.659, 6.807], [7.178, 7.679, 9.723], [4.931, 4.622, 3.352], [10.603, 1.361, 7.285], [7.183, 4.302, 0.168], [0.208, 9.595, 8.662], [4.565, 1.72, 7.668], [11.002, 1.991, 10.403], [10.788, 8.019, 2.498], [3.785, 2.969, 0.065], [1.739, 6.01, 4.744], [3.012, 9.211, 3.479]]}}, "run_times": ["melt and quench on the learned potential PET-MAD-S 1.6 (with VASP's single points, to correct its pressure), 6 runs (97 to 104 atoms): 4,974 to 9,202 s each on 4 vCPUs (AMD EPYC, Intel Xeon).", "r²SCAN+rVV10 relaxation in VASP, 6 runs (97 to 104 atoms): 407 to 1,463 s each on 16 vCPUs (AMD EPYC, Intel Xeon).", "r²SCAN response to a field in VASP, 4 runs (97 to 104 atoms): 1,115 to 2,388 s each on 16 vCPUs (AMD EPYC, Intel Xeon).", "r²SCAN+rVV10 force constants in VASP, 4 runs (97 to 104 atoms): 504 to 847 s each on 16 vCPUs (AMD EPYC, Intel Xeon).", "r²SCAN+rVV10 elastic constants in VASP, 6 runs (97 to 104 atoms): 662 to 1,442 s each on 16 vCPUs (AMD EPYC).", "HSE06 levels in VASP, 4 runs (97 to 104 atoms): 165 to 269 s each on 16 vCPUs (AMD EPYC, Intel Xeon).", "r²SCAN optical spectrum in VASP, 4 runs (97 to 104 atoms): 478 to 1,072 s each on 16 vCPUs (AMD EPYC).", "r²SCAN response to a field in VASP (again, by damped steps, as the Born charges had missed their sum rule) (104 atoms): 1,782 s on 16 vCPUs (Intel Xeon)."]}